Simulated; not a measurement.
{"fragment": "CO", "formula": "CO", "covered_by": "CO*, 6 in the cell, or 5.6 a nm²", "face": "Rh(211)", "about": "Part of a network of reactions for the thermal atomic layer deposition of Rh on itself. The slab was cut from the crystal at rev-vdW-DF2's lattice (a = 3.811 Å), and is 8.4 Å thick, with its lowest 50% of atoms held. It has (111) terraces three atoms wide, between (100) steps. In rev-vdW-DF2's tests of this slab with Cl, CO and an adatom, a finer k-mesh than the energies' moved an energy of adsorption by up to 0.02 eV (1.3%), a wider cell (where the site was the same) by 0.006 eV (0.4%), and more held layers by 0.03 eV (1.7%), where the percentages are of those energies' mean size. The clean slab has no moment in rev-vdW-DF2, but r²SCAN+rVV10 has a magnetic state that is 2 meV an atom lower, which isn't used.", "method": "Plane-wave PAW DFT in our DFT code. rev-vdW-DF2 made the structures and vibrations, from starts that learned potentials proposed, and r²SCAN+rVV10, optB88-vdW and RPBE are single points on those structures. optB88-vdW is close kin to rev-vdW-DF2, so their agreement shows little. RPBE has no dispersion, so it binds large fragments too weakly, to the slab and to each other. A star marks what is adsorbed. Energies are electronic, with no zero-point energy unless they say so. PET-MAD ran with D3 dispersion. The slab is Rh72, with its lowest 36 atoms held, in a cell of 1.07 nm² by 25 Å, with a dipole correction. Its k-mesh is 2×2 shifted for structures and 3×3 for energies, which are extrapolated from a Gaussian smearing of 0.2 eV. Each energy had a search for lower electronic states. rev-vdW-DF2's also tested for a magnet, and the other methods have spin only where it found one. In a bond or a structure the slab's atoms are marked (s) and the layer's (l), and z is from the slab's highest atom under the layer alone. Atoms count as bonded within 1.22 times the sum of their covalent radii plus 0.1 Å, and hollows of different stacking aren't told apart. Wavenumbers are with the slab held still, so by the reduced mass the stretch of a bond to one of its atoms is too low, by up to about half where that atom is much the lighter. The layer is held still too, so the stretch of a heavy atom's bond to one of its light atoms can be several times too low. The layer's copies are spectators, and whatever the equation names is added to them. Every structure has that same count, which stay whole on the slab but are arranged anew, and its energy is taken against the layer alone, as its own search arranged it, which needn't be the lowest way. What is added can squeeze the spectators into the rest of a small cell, which can cost more than on a wide face at this coverage. Only a metal atom that is added, bare or in a complex, may bond to spectators, and not if one of its ligands is their like. Any other bond to one counts as another species, and so as another step. Whether such a layer would form, or last at a process's temperature, isn't tested here.", "the_layer_alone_in_rev-vdW-DF2": {"copies_by_their_bonds": {"C to 2 Rh": 6}}, "known_errors": ["Against 9 binding energies of H, O and small molecules on Ru, Rh and Ir, derived from measurements, the mean absolute error was 0.33 eV (29% of the mean size) in rev-vdW-DF2, 0.49 (43%) in r²SCAN+rVV10, 0.33 (29%) in optB88-vdW and 0.29 (25%) in RPBE. In rev-vdW-DF2, all of them were too strong. RPBE's error is mostly that of NH₃ and two alkanes, which it binds too weakly or not at all. In rev-vdW-DF2, 7 differences between them of over 0.2 eV (0.61 on average) were 25% off, and 100% had the right sign. So rev-vdW-DF2 missed our pass mark (0.2 eV and 25%, with differences under 50% off and 85% right in sign). Trends between faces are barely tested. No measured case had a halogen, a precursor or a large ligand, or was on Mo or a compound.", "That check is of clean faces. Among spectators only two values were checked, water's binding among O on Ru and CO's barrier to burning among O on Rh (with 0.44 of a layer, against the measured 0.5), and the mean absolute error was 0.18 eV (20% of the mean size) in rev-vdW-DF2, 0.33 (37%) in r²SCAN+rVV10, 0.18 (21%) in optB88-vdW and 0.27 (30%) in RPBE. These are too few for a pass.", "A lower arrangement may exist. A fragment that is no step's reactant has seldom had such a start.", "Of 161 random states and tops on covered faces, a search twice as long from another seed found one lower by over 0.1 eV for 29 (18%), by 1.12 eV at most, and only a higher one for 25. It found one for 1 of the 2 that had none.", "In 14 random cases with no spin in the narrower cells, VASP's r²SCAN+rVV10 gave the saddles' heights over their two ends within 0.008 eV of this program's on average (1.0% of their mean size), and 0.04 eV at worst."], "search": "The learned potential PET-MAD relaxed 68 starts, and then 32 changes to the lowest. Another learned potential relaxed the lowest again. DFT relaxed 5 of the proposed structures.", "reaction": "CO(g) → CO*", "its_energy_eV": {"covered": {"rev-vdW-DF2": -1.91, "r²SCAN+rVV10": -2.1, "optB88-vdW": -1.81, "RPBE": -1.2, "range": "0.90 eV, 51% of their mean size (0.29 eV without RPBE)", "signs": "agree"}, "clean": {"rev-vdW-DF2": -2.17, "r²SCAN+rVV10": -2.37, "optB88-vdW": -2.11, "RPBE": -1.76}}, "rise_from_the_clean_face_eV": {"rev-vdW-DF2": 0.26, "r²SCAN+rVV10": 0.27, "optB88-vdW": 0.3, "RPBE": 0.56, "range": "0.30 eV, 86% of their mean size (0.04 eV without RPBE)", "signs": "agree"}, "in_rev-vdW-DF2": {"bonded": "C to 2 Rh", "bonded_on_the_clean_face": "C to 2 Rh", "bonds_to_the_slab_Å": {"C1–Rh(s)": [2.0, 2.08]}, "own_bonds_Å": {"C1–O2": 1.17}, "bader_charge_e": -0.17, "bader_charges_e": {"C1": 0.87, "O2": -1.04}, "work_function_eV": {"the_layer_alone": 6.62, "with_it": 6.73}, "wavenumbers_cm-1": "35 185 305 375 400 1890", "to_the_nearest_spectators_Å": ["C1–C(l) 2.88", "C1–C(l) 3.02", "C1–O(l) 4.70"], "structure_Å": "C1 0.00 0.00 1.47; O2 0.24 0.23 2.59; Rh(s) -1.35 0.62 0.02; Rh(s) 0.62 -1.16 -0.04; C(l) -1.85 2.19 1.23; C(l) 0.99 -2.83 1.12; O(l) 4.67 -0.53 1.47"}, "run_times": ["a search for a fragment's layers with the learned potential PET-MAD (116 atoms): 4,606 s on 16 vCPUs (AMD EPYC).", "anneals by molecular dynamics, and relaxations with a learned potential, and not DFT (84 atoms): 106 s on one shared H100.", "relaxations with a learned potential, and not DFT, 2 runs (84 to 86 atoms): 2 to 3 s each on one shared H100.", "rev-vdW-DF2 relaxation of a slab in our DFT code, 9 runs (84 to 86 atoms): 135 to 362 s each on 16 vCPUs (AMD EPYC, Intel Xeon).", "rev-vdW-DF2 single point on a slab in our DFT code, with a search for lower electronic states, 3 runs (84 to 86 atoms): 34 to 603 s each on 16 vCPUs (AMD EPYC, Intel Xeon).", "a search for a fragment's poses with the learned potential PET-MAD (74 atoms): 110 s on 16 vCPUs (AMD EPYC).", "a search for a fragment's poses among spectators with the learned potential PET-MAD (86 atoms): 485 s on 16 vCPUs (Intel Xeon).", "r²SCAN+rVV10 single point on a slab in our DFT code, with a search for lower electronic states, 2 runs (84 to 86 atoms): 154 to 304 s each on 16 vCPUs (AMD EPYC).", "optB88-vdW single point on a slab in our DFT code, with a search for lower electronic states, 2 runs (84 to 86 atoms): 44 to 94 s each on 16 vCPUs (AMD EPYC).", "RPBE single point on a slab in our DFT code, with a search for lower electronic states, 2 runs (84 to 86 atoms): 53 to 167 s each on 16 vCPUs (AMD EPYC, Intel Xeon).", "rev-vdW-DF2 force constants of an adsorbate by finite differences in our DFT code (86 atoms): 218 s on 16 vCPUs (AMD EPYC)."]}